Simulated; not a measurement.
{"formula": "Au6SnSb", "space_group": "I4/mmm", "property": "Bader charges", "method": {"name": "r²SCAN, with Bader's analysis of the density", "program": "our DFT code", "known_error": "In our tests on over 100 crystals, our DFT code's and VASP's mean charges of an element differed by 0.01 e in the median, and by about 0.3 e at most, in perchlorates, where our DFT code's match a calculation with all the electrons."}, "notes": ["Sites are numbered by element in the order of the structure's list, and are given only where an element's atoms differ by 0.05 e or more.", "A Bader charge is not an oxidation state: in a salt it's usually smaller, and in an alloy it also counts how the atoms share the space.", "Our own script averages the atoms' charges, and gives any maximum of the density on a bond between two like atoms of a non-metal or metalloid to those atoms.", "Electrons between the atoms, as in an electride, count as an atom's unless the density has a maximum there.", "The values leave out spin–orbit coupling."], "structure": {"cell": {"a": 5.256, "c": 11.302}, "sites": [["Au", "4e", 0, 0, 0.2476], ["Au", "8g", 0, 0.5, 0.1276], ["Sn", "2a", 0, 0, 0], ["Sb", "2b", 0, 0, 0.5]], "relaxed_in": "r²SCAN", "starting_structure": "a calculated one from the Alexandria database"}, "values": {"mean_charges_e": {"Au": -0.25, "Sn": 0.88, "Sb": 0.62}, "charges_of_unlike_sites_e": {"Au1": -0.16, "Au2": -0.3}, "mean_basin_volumes_Å3": {"Au": 19.9, "Sn": 17.5, "Sb": 19.5}}, "ground_state": {"method": "r²SCAN", "program": "our DFT code", "energy_above_hull_meV_per_atom": 75, "magnetic_order": "none"}, "notes_on_the_results": {"notes": ["The remaining notes are on the crystal's structure and ground state.", "The crystal's relaxation began in space group Fmmm with 8 atoms in the primitive cell, and ended within 0.03 Å of the higher symmetry of space group I4/mmm."]}, "run_times": {"this_property": ["Our DFT code, r²SCAN single point with Bader charges (8 atoms, 600 k-points): 35 s on 4 vCPUs (AMD EPYC)."]}}